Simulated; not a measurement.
{"formula": "Dy2O2Te", "space_group": "I4/mmm", "property": "Seebeck coefficient against doping and temperature", "of": {"carriers": "holes"}, "method": {"name": "Boltzmann equation at a constant relaxation time, on r²SCAN's bands with spin–orbit coupling", "program": "VASP 6.6.1 and BoltzTraP2 26.3.1", "known_error": "In our only tests with gaps over 1 eV in r²SCAN, on three oxides and TiCoSb, whose gaps reach 2.2 eV, it fell short of all 14 measured coefficients, typically by a third."}, "notes": ["The bands are VASP's, with its own PAW files, since our DFT code can't give spin–orbit coupling with the PAW files that we made to hold 4f in the core. So their gap without the coupling can differ from the ground state's.", "BoltzTraP2 interpolated the bands from 404 k-points that symmetry leaves distinct, and misses further points near the edges by about 1 meV.", "Each mass is that of one parabolic band with as many holes and the same conductivity or Seebeck coefficient.", "While one sign of carrier conducts, the coefficient depends on how the relaxation time changes with energy, and not on its length. The second set of values has scattering in proportion to the density of states, which in doped crystals missed measurements by more, nearly always falling short, and sometimes had the wrong sign.", "The highest power factor is sought among the dopings of 10¹⁷ to 10²¹ per cm³ that give the coefficient the carriers' own sign, and leave the Fermi level within 0.5 eV of the gap.", "Doping only moves the Fermi level in the static crystal's bands, which is crude at 10²¹ per cm³. Phonon drag and polarons are left out, and whether the crystal can be so doped or so heated isn't calculated.", "The remaining notes are on the crystal's structure and ground state.", "A real form can lie above another if it is made at high pressure or temperature. DFT can also misrank two forms, as r²SCAN puts rutile above anatase, and hcp Co above bcc.", "Dy is calculated as trivalent, with its 4f electrons held in the core, so their moment and levels are left out. Its PAW file is pslibrary's, regenerated with an added f projector that was set by agreement with VASP.", "The gap in r²SCAN is typically 20 to 30% too narrow, by our tests.", "The ground state's values with spin–orbit coupling are our DFT code's without it, plus the changes that VASP finds in r²SCAN, since our DFT code can't add it with our PAW files that hold 4f electrons in the core."], "caution": "Some of these results are doubtful; see the notes after them.", "values": {"net_doping_per_cm3": [1e+18, 1e+19, 1e+20, 1e+21], "seebeck_coefficient_microvolt_per_K": {"300 K": [622, 424, 230, 65], "600 K": [697, 499, 301, 118], "900 K": [736, 541, 343, 152]}, "seebeck_coefficient_with_scattering_by_density_of_states_microvolt_per_K": {"300 K": [584, 387, 201, 47], "600 K": [668, 469, 274, 94], "900 K": [709, 515, 318, 133]}, "seebeck_coefficient_by_axis_microvolt_per_K": {"a": {"300 K": [623, 425, 230, 65], "600 K": [697, 499, 302, 118], "900 K": [736, 541, 344, 153]}, "c": {"300 K": [605, 407, 215, 61], "600 K": [683, 485, 288, 107], "900 K": [721, 523, 325, 132]}}, "conductivity_over_relaxation_time_1e18_per_ohm_m_s": {"300 K": [0.061, 0.61, 6.0, 57], "600 K": [0.058, 0.58, 5.8, 55], "900 K": [0.056, 0.55, 5.5, 53]}, "conductivity_over_relaxation_time_by_axis_1e18_per_ohm_m_s": {"a": {"300 K": [0.088, 0.88, 8.8, 83], "600 K": [0.085, 0.85, 8.4, 80], "900 K": [0.081, 0.81, 8.1, 77]}, "c": {"300 K": [0.0059, 0.059, 0.56, 4.5], "600 K": [0.005, 0.05, 0.49, 4.3], "900 K": [0.0044, 0.044, 0.44, 3.9]}}, "undoped_seebeck_coefficient_microvolt_per_K": {"900 K": 488}, "undoped_seebeck_coefficient_with_scattering_by_density_of_states_microvolt_per_K": {"900 K": 318}, "undoped_seebeck_coefficient_by_axis_microvolt_per_K": {"a": {"900 K": 479}, "c": {"900 K": 892}}, "undoped_conductivity_over_relaxation_time_1e18_per_ohm_m_s": {"900 K": 0.0048}, "undoped_conductivity_over_relaxation_time_by_axis_1e18_per_ohm_m_s": {"a": {"900 K": 0.007}, "c": {"900 K": 0.0003}}, "undoped_carriers_of_each_sign_per_cm3": {"900 K": 6.5e+16}, "fermi_level_below_the_valence_band_top_eV": {"300 K": [-0.12, -0.06, 0.0, 0.13], "600 K": [-0.3, -0.18, -0.05, 0.12], "900 K": [-0.49, -0.31, -0.13, 0.1]}, "conductivity_mass_in_electron_masses": {"300 K": [0.46, 0.46, 0.47, 0.5], "600 K": [0.49, 0.49, 0.49, 0.51], "900 K": [0.51, 0.51, 0.51, 0.53]}, "seebeck_mass_in_electron_masses": {"300 K": [2.7, 2.7, 2.7, 2.2], "600 K": [2.4, 2.4, 2.4, 2.2], "900 K": [2.2, 2.2, 2.2, 2.1]}, "highest_power_factor_over_relaxation_time_1e10_W_per_m_K2_s": {"300 K": 37, "600 K": 81, "900 K": 120}, "doping_at_that_power_factor_per_cm3": {"300 K": 2e+20, "600 K": 6e+20, "900 K": 9e+20}, "seebeck_coefficient_at_that_power_factor_microvolt_per_K": {"300 K": 159, "600 K": 160, "900 K": 164}, "gap_of_these_bands_eV": 1.41}, "structure": {"cell": {"a": 3.911, "c": 12.439}, "sites": [["Dy", "4e", 0, 0, 0.3372], ["O", "4d", 0, 0.5, 0.25], ["Te", "2a", 0, 0, 0]], "relaxed_in": "r²SCAN", "starting_structure": "a measured one from the Crystallography Open Database"}, "ground_state": {"method": "r²SCAN", "program": "our DFT code", "energy_above_hull_meV_per_atom": 8, "magnetic_order_without_4f_moments": "none"}, "notes_on_the_results": {"notes": ["The bands have a gap of 1.41 eV, against a gap of 1.44 eV without spin–orbit coupling. The 4f electrons of Dy are held in the core. That leaves out their moments, which would scatter the carriers, and their levels, which may lie in the gap and trap them.", "Within 0.3 eV of their top, the valence bands have maxima at a point near k = (0.42, 0, 0) (4 valleys) and at Γ (one valley, 0.11 eV lower). Here k is in the reciprocal axes of the conventional cell. Valleys with a barrier of under 15 meV between them count as one.", "The undoped values hang on the gap, and the coefficient above all on the assumption that electrons and holes have the same relaxation time. At 900 K they hold only for a perfect crystal, since a real one's defects can outnumber so few carriers. At 300 and 600 K the gap is too wide for the sums to give them.", "The values without an axis are for grains of all orientations side by side. It can conduct under 5% as well along c as it does at best, so the coefficient there is of little use, and a few carriers of the other sign can set it.", "The remaining notes are on the crystal's structure and ground state.", "The crystal lies 8 meV per atom above another structure of this formula, one from our own calculations in space group Pnma."]}, "run_times": {"this_property": ["VASP, r²SCAN single point, 2 runs (5 atoms): 19 s (75 k-points, light settings) and 37 s (243 k-points) on 4 vCPUs (Intel Xeon).", "VASP, r²SCAN single point with band energies (5 atoms, 100 k-points, bands at 130 k-points): 93 s on 4 vCPUs (Intel Xeon).", "VASP, r²SCAN+SOC single point with band energies, 3 runs (5 atoms, 100 k-points): from 6.6 min (bands at 48 k-points) to 21 min (bands at 249 k-points) on 4 vCPUs (Intel Xeon), summing to 45 min.", "BoltzTraP2, band interpolation and Boltzmann transport (5 atoms, 3 bands, 404 irreducible k-points): 5 s on 4 vCPUs (AMD EPYC).", "BoltzTraP2, band interpolation and search for valleys (5 atoms, 3 bands, 404 irreducible k-points): 3 s on 4 vCPUs (AMD EPYC).", "Together these used 3.1 vCPU-hours."]}}